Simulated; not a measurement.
{"step": "Al(C2H5)3* → Al(C2H5)2* + C2H5*", "face": "η₂-CuAl(001)", "about": "Part of a network of reactions for the thermal atomic layer deposition of CuAl on itself. The slab was cut from the crystal at rev-vdW-DF2's lattice (a = 12.064, b = 4.085, c = 6.914 Å), and is 11.3 Å thick, with its lowest 70% of atoms held and Al and Cu outermost. That cell is monoclinic, with β = 124.9°. In rev-vdW-DF2 it had the lowest surface energy of 43 endings of 6 low-index faces that aren't polar, each in its smallest cell, at chemical potentials midway between those of the film's equilibria with its two neighbouring solids. In rev-vdW-DF2's tests of this slab with Cl, CO and an adatom, a finer k-mesh than the energies' moved an energy of adsorption by up to 0.02 eV (1.6%), a wider cell (where the site was the same) by 0.01 eV (1.1%), and more held layers by 0.05 eV (3.6%), where the percentages are of those energies' mean size. The film is taken to be this form of the crystal, though it may grow in another, or be amorphous.", "method": "Plane-wave PAW DFT in our DFT code. rev-vdW-DF2 made the structures and vibrations, from starts that learned potentials proposed, and r²SCAN+rVV10, optB88-vdW and RPBE are single points on those structures. optB88-vdW is close kin to rev-vdW-DF2, so their agreement shows little, and RPBE has no dispersion, so it binds large fragments too weakly. A star marks what is adsorbed. Each fragment is alone in its cell on a clean face, where a film that grows is crowded and rough. Energies are electronic, with no zero-point energy unless they say so. The slab is Al60Cu55, with its lowest 80 atoms held, in a cell of 1.23 nm² by 30 Å, with a dipole correction. Its k-mesh is 2×2 shifted for structures and 3×3 shifted for energies, which are extrapolated from a Gaussian smearing of 0.2 eV. Each energy had a search for lower electronic states. rev-vdW-DF2's also tested for a magnet, and the other methods have spin only where it found one. Wavenumbers are with the slab held still, so by the reduced mass the stretch of a bond to one of its atoms is too low, by up to about half where that atom is much the lighter. Reactants and products are each at their lowest found, and apart, from runs that aren't among those timed here. For a metal complex that any cycle doses, a whole silane, H2, O2, O3 and N2O, that is only among the forms in which it lands from the gas. Free molecules and solids were relaxed in rev-vdW-DF2 too, in cells and meshes of their own, and each method has one cutoff for them and the slab. Atoms count as bonded within 1.22 times the sum of their covalent radii plus 0.1 Å, and hollows of different stacking aren't told apart.", "search": "The learned potential PET-MAD began 18 scans and 40 guesses with the bonds half made, and refined the lowest, which it also tried at 24 other places. Another learned potential climbed from 32 copies of the lowest tops. DFT tried 4 of the lowest paths, and a lower one may exist. Moves between sites and conformers are taken to be faster than the step. One calculator jumped between all these structures, which is the likely cause of any warning on its trajectory's energy.", "known_errors": ["Against 15 barriers of small molecules on Ru, Rh, Ir and NiAl, derived from measurements (three are those of functionals that match molecular beams, one of them RPBE), the mean absolute error was 0.41 eV (46% of the mean size) in rev-vdW-DF2, 0.50 (55%) in r²SCAN+rVV10, 0.35 (39%) in optB88-vdW and 0.16 (18%) in RPBE. On average rev-vdW-DF2 put the 7 from the gas 0.56 eV (77%) too low, the 5 splittings on the surface 0.29 eV (31%) too low and the 3 recombinations 0.28 eV (22%) too high. In rev-vdW-DF2, 29 differences between them of over 0.2 eV (0.87 on average) were 58% off, and 86% had the right sign. So rev-vdW-DF2 missed our pass mark (0.2 eV and 25%, with differences under 50% off and 85% right in sign). RPBE met it. Trends between faces are barely tested. No measured case had a halogen, a precursor or a large ligand, or was on Mo or a silicide.", "In all 26 whole reactions that were checked against tabulated enthalpies (of metal halides, carbonyls and RuO₄), all four methods put the way from the gaseous precursor to the film too far uphill, by a mean 1.6 to 1.9 eV a molecule (47% to 57% of the mean size). Their spread doesn't show this error, and how it's shared among the steps is unknown.", "A random 162 steps were searched again on PET-MAD alone, about three times as hard and from another seed. In rev-vdW-DF2 its top was over 0.1 eV lower (about 14% of a typical barrier) in 24, and that much higher in 11. Only 10 of the lower ones were converged saddles that lead to the products, and those were at most 0.5 eV lower.", "As a test of the program alone, VASP made r²SCAN+rVV10 single points on the same structures for 1099 steps of smaller fragments without spin. Its barriers differed from our DFT code's by a mean 0.004 eV (0.6% of their mean size), and by at most 0.03."], "outcome": "The top is a saddle that was converged on DFT's forces, with a negative curvature along its mode. DFT relaxations from its two sides gave the structures before and after it. Those could stop at 0.05 eV/Å, so either may be a shelf and no true minimum.", "top_above_the_reactants_eV": {"rev-vdW-DF2": 0.02, "r²SCAN+rVV10": 0.05, "optB88-vdW": 0.02, "RPBE": -0.02, "range": "0.07 eV, of values near zero (0.03 eV without RPBE)"}, "top_above_the_free_molecule_eV": {"rev-vdW-DF2": -1.48, "r²SCAN+rVV10": -1.69, "optB88-vdW": -1.53, "RPBE": -0.24, "range": "1.45 eV, 117% of their mean size (0.21 eV without RPBE)", "signs": "agree"}, "reaction_energy_eV": {"rev-vdW-DF2": -0.4, "r²SCAN+rVV10": -0.27, "optB88-vdW": -0.42, "RPBE": -0.47, "range": "0.20 eV, 51% of their mean size (0.15 eV without RPBE)", "signs": "agree"}, "rates": {"about": "By transition-state theory, at kT/h over the highest in free energy of the top and the two sides, with no tunnelling, diffusion or count of equivalent paths. Where two fragments meet, a constant is per site, and is to be multiplied by both coverages. The adsorbate's atoms vibrate harmonically on a rigid slab, with imaginary modes and those under 50 cm⁻¹ raised to that, which understates the entropy of what is loosely bound.", "°C": [200, 300, 400], "forward": {"rev-vdW-DF2_zero_point_change_to_the_top_eV": 0.0, "rev-vdW-DF2_prefactor_over_the_top_at_300_°C_per_s": "1.4e+12", "log10_rate_constant_per_s": {"rev-vdW-DF2": [11.9, 11.9, 12.0], "r²SCAN+rVV10": [11.6, 11.7, 11.8], "optB88-vdW": [11.9, 12.0, 12.0], "RPBE": [12.3, 12.3, 12.3], "range": [0.7, 0.6, 0.5], "range_without_RPBE": [0.3, 0.3, 0.2]}}, "backward": {"rev-vdW-DF2_zero_point_change_to_the_top_eV": 0.01, "rev-vdW-DF2_prefactor_over_the_top_at_300_°C_per_s": "8.5e+11", "log10_rate_constant_per_s": {"rev-vdW-DF2": [7.3, 8.1, 8.7], "r²SCAN+rVV10": [8.4, 9.0, 9.5], "optB88-vdW": [7.2, 8.0, 8.6], "RPBE": [7.0, 7.9, 8.5], "range": [1.4, 1.1, 1.0], "range_without_RPBE": [1.2, 1.0, 0.9]}}, "from_the_gas": {"about": "Of an ideal gas that is trapped at every collision, and then either leaves or takes this step, on 15 sites a nm².", "collisions_per_site_and_s_at_10_Pa": [7600.0, 6900.0, 6300.0], "log10_chance_per_collision": {"rev-vdW-DF2": [0.0, 0.0, 0.0], "r²SCAN+rVV10": [0.0, 0.0, 0.0], "optB88-vdW": [0.0, 0.0, 0.0], "RPBE": [-4.6, -4.9, -5.0], "range": [4.6, 4.9, 5.0], "range_without_RPBE": [0.0, 0.0, 0.0]}}}, "in_rev-vdW-DF2": {"apart": {"Al(C2H5)3*": "Al to 2 Al and 1 Cu; C to 1 Al (×2)", "Al(C2H5)2*": "Al to 3 Al and 2 Cu; C to 1 Al", "C2H5*": "C to 1 Al"}, "along_the_path": {"before": {"eV_against_the_top_on_the_structures_mesh": -0.01, "parting_Al1–C2_Å": 2.36, "bonded": "Al to 2 Al and 1 Cu; C to 1 Al (×2)"}, "top": {"eV_against_the_top_on_the_structures_mesh": 0.0, "parting_Al1–C2_Å": 2.71, "bonded": "Al to 2 Al and 1 Cu; C to 1 Al (×2)"}, "after": {"eV_against_the_top_on_the_structures_mesh": 0.0, "parting_Al1–C2_Å": 3.12, "bonded": "Al to 1 Al and 1 Cu; C to 1 Al (×2)"}}, "at_the_top": {"bonds_to_the_slab_Å": {"Al1–Cu(s)": [2.32], "Al1–Al(s)": [2.69, 2.94], "C2–Al(s)": [2.06], "C9–Al(s)": [2.23]}, "own_bonds_Å": {"C2–C5": 1.53, "Al1–C9": 2.19, "C9–C12": 1.54, "Al1–C16": 1.98, "C16–C19": 1.53}, "bader_charge_e": -0.36, "bader_charges_e": {"Al1": 1.95, "C2": -0.67, "C5": 0.03, "C9": -0.86, "C12": 0.02, "C16": -0.65, "C19": 0.04}, "work_function_eV": {"clean": 4.09, "with_it": 3.71}, "d_band_centre_of_the_bonded_atoms_when_clean_eV": -3.45, "largest_move_of_a_slab_atom_Å": 0.36, "wavenumbers_cm-1": "22 48 56 70 83 112 136 141 148 160 169 183 211 219 224 242 255 341 379 411 462 532 579 597 862 869 904 929 934 937 977 979 990 1156 1166 1171 1182 1192 1213 1358 1363 1364 1369 1391 1397 1435 1437 1440 1443 1452 1460 2810 2835 2873 2909 2909 2918 2928 2929 2944 2974 2980 2982 2987 2998 3001", "structure_Å": "Al1 0.00 0.00 2.07; C2 -1.15 2.45 2.27; H3 -0.29 2.06 2.86; H4 -0.81 3.48 2.07; C5 -2.40 2.45 3.16; H6 -3.21 3.01 2.67; H7 -2.21 2.91 4.14; H8 -2.78 1.43 3.34; C9 2.13 0.41 2.32; H10 1.68 1.20 2.95; H11 2.90 1.02 1.81; C12 2.82 -0.64 3.21; H13 3.44 -0.17 3.99; H14 3.48 -1.28 2.60; H15 2.10 -1.31 3.71; C16 -0.60 -0.59 3.86; H17 -0.29 -1.64 3.95; H18 -1.71 -0.63 3.81; C19 -0.16 0.21 5.09; H20 -0.51 1.26 5.05; H21 0.94 0.24 5.19; H22 -0.55 -0.22 6.02; Cu(s) -0.59 -0.49 -0.13; Al(s) 1.92 -0.23 0.20; Al(s) -1.52 1.82 0.34"}}, "doubts": ["Some of these results are doubtful; see the notes after them."], "notes_on_the_results": {"doubts": ["On a rigid slab the saddle has no imaginary mode, so its lowest one is left out of the rates."]}, "run_times": ["a search for a fragment's poses with the learned potential PET-MAD (137 atoms): 5,011 s on 16 vCPUs (Intel Xeon).", "a search for a step's saddles with the learned potential PET-MAD (137 atoms): 1,259 s on 16 vCPUs (AMD EPYC).", "rev-vdW-DF2 search for a saddle and its ends in our DFT code, with the learned potential PET-MAD choosing the steps, 2 runs (137 atoms): 870 to 2,062 s each on 16 vCPUs (Intel Xeon).", "rev-vdW-DF2 relaxation of a slab in our DFT code (115 atoms): 109 s on 16 vCPUs (Intel Xeon).", "rev-vdW-DF2 single point on a slab in our DFT code, with a search for lower electronic states, 3 runs (115 to 137 atoms): 36 to 521 s each on 16 vCPUs (AMD EPYC).", "r²SCAN+rVV10 single point on a slab in our DFT code, with a search for lower electronic states, 2 runs (115 to 137 atoms): 228 to 388 s each on 16 vCPUs (AMD EPYC, Intel Xeon).", "optB88-vdW single point on a slab in our DFT code, with a search for lower electronic states, 2 runs (115 to 137 atoms): 122 to 135 s each on 16 vCPUs (Intel Xeon).", "RPBE single point on a slab in our DFT code, with a search for lower electronic states, 2 runs (115 to 137 atoms): 56 to 85 s each on 16 vCPUs (AMD EPYC).", "searches for saddles and their ends with a learned potential, and not DFT (137 atoms): 31 s on one shared H100.", "rev-vdW-DF2 force constants of an adsorbate by finite differences in our DFT code, 4 runs (137 atoms): 1,120 to 2,731 s each on 16 vCPUs (Intel Xeon)."]}